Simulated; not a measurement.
{"formula": "TiW", "space_group": "Fd-3m", "property": "vacancy", "of": {"defect": "W vacancy", "ends_as": "Ti on W's site beside a vacancy of Ti", "charge": 0}, "method": {"name": "r²SCAN supercell, relaxed in a fixed cell", "program": "dft", "known_error": "In 25 pure metals the vacancy's energy was 0.3 eV from the measured one on average and up to 1.1 eV off; no alloy or metallic compound was checked, and of magnetic compounds only two oxides, whose O vacancies were 0.3 and 0.9 eV too high."}, "notes": ["Those differ slightly, which adds to the error of any difference between the runs, and can by itself fail a check.", "It is in a ferromagnetic supercell of 64 atoms that repeats every 11.0 Å.", "In the compound the chemical potential of W is at most its element's, and wherever it is lower, the vacancy costs less by as much.", "The values leave out spin–orbit coupling.", "The remaining notes are on the crystal's structure and ground state.", "r²SCAN can give a metal moments that are too large, or that the real one lacks, and can choose the wrong order."], "values": {"formation_energy_with_its_atom_put_in_its_element_eV": 2.37, "the_same_with_no_atom_moved_eV": 3.92, "element_as": "bcc W (space group Im-3m)", "change_of_net_moment_muB": -0.7}, "structure": {"origin_choice": 2, "cell": {"a": 6.366}, "sites": [["Ti", "8a", 0.125, 0.125, 0.125], ["W", "8b", 0.375, 0.375, 0.375]], "relaxed_in": "r²SCAN", "starting_structure": "an ordered model of a disordered alloy, made by putting other elements into a structure from the Materials Project or the Crystallography Open Database and relaxing it with the learned potential PET-OMat"}, "ground_state": {"method": "r²SCAN", "program": "dft", "energy_above_hull_meV_per_atom": 36, "magnetic_order": "ferromagnetic"}, "notes_on_the_results": {"notes": ["Relaxing moves the nearest atoms: 10 Ti by 0.02 to 2.65 Å inwards; 4 W by 0.09 Å outwards on average. One Ti atom moves into the empty site and leaves its own, so the defect is an antisite beside a vacancy of Ti. The distances that shorten by 0.4 Å or more, to under 3.6 Å, are 3 Ti–Ti from 4.50 to 2.76 Å, 1 Ti–W from 5.51 to 2.95 Å and 3 Ti–Ti from 5.28 to 3.23 Å.", "A learned potential (PET-OMat) gave DFT its first guess. It also pushed the atoms around this vacancy to look for other minima, and the lowest that it reached in that way led DFT to the form that counts. Such a search can miss a still lower one. Also relaxed: the same site from its first guess, 0.47 eV higher (its largest move is Ti's 0.61 Å and its shortest new contact is Ti–Ti at 3.50 Å)."]}, "run_times": {"this_property": ["The learned potential PET-OMat, relaxations of a supercell with a vacancy (63 atoms, 1 defect position): 24 s on 16 vCPUs (Intel Xeon).", "r²SCAN relaxation in a fixed cell, 4 runs (3×3×3 k-mesh, spin-polarised): from 94 s (63 atoms, 4 steps) to 3.2 min (63 atoms, 9 steps) on 16 vCPUs (AMD EPYC), summing to 10 min.", "r²SCAN single point, 2 runs (4 atoms, spin-polarised): 5 s (432 k-points) and 11 s (3,456 k-points) on 4 vCPUs (AMD EPYC).", "r²SCAN single point (63 atoms, 3×3×3 k-mesh, spin-polarised): 2.0 min on 16 vCPUs (AMD EPYC).", "r²SCAN single point (63 atoms, 6×6×6 k-mesh, spin-polarised): 59 min on 16 vCPUs (AMD EPYC).", "Together these used 19 vCPU-hours.", "Its runs, timed or not, include those on the perfect crystal, but not any shared ones behind its element's energy."]}}